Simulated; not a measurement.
{"defect": "a vacancy of O", "passivant": "H", "place": "0.1 Å into the amorphous Al₂O₃ from interface 1, the upper cation-terminated (001) face of GaAs under Al₂O₃", "stack": "Al₂O₃ on Ga-terminated GaAs(001)", "series": ["the passivants of one O vacancy (at O107, a vacancy of O) in a stack of Al₂O₃ on Ga-terminated GaAs(001), by the passivant"], "model": "The clean cell has 257 atoms and is 11.3 × 11.3 Å in the plane. It repeats 18 Å of GaAs and 13 Å of amorphous Al₂O₃, with no vacuum. The cell is a periodic stack of 18 Å of GaAs(001), at its own r²SCAN lattice in the plane, and 13 Å of amorphous Al₂O₃, of about 3.2 g/cm³. The channel's two faces have 31 Ga–O and 2 Ga–H bonds. The film has just enough oxygen to close every shell. The learned potentials NEP89 and PET-MAD melted the film and cooled it over about 140 ps, with restraints that kept the faces' chosen bonds, the layers and a small dipole, and kept it from crystallising. It was chosen from several such quenches for a clean gap and a weak field in the channel, in r²SCAN. r²SCAN made and undid 24 defects in it, to let it settle, and relaxed its atoms and its period. A real interface has many local structures, and this is only one model.", "method": "Plane-wave PAW DFT in our DFT code, with waves that fade out about a cutoff of 510 eV and end at 561, the one k-point (¼, ¼, ¼) and 0.01 eV of Gaussian smearing. The meta-GGA r²SCAN and the screened hybrid HSE06 each relaxed all the atoms, at a fixed lattice. The learned potential PET-MAD, which knows no charge, relaxed 56 starts of the bare defect and 44 with the passivant, and proposed their forms. Rough neutral single points, and then the relaxed states' orbitals, suggested which charges could be stable with the Fermi level between about -1.6 and 2.7 eV on HSE06's scale below. No charge past ±4 was tried, nor past ±2 in a cell that differs from the clean one only by an O atom or an added H. r²SCAN relaxed the likeliest forms, and any that were built by rule, with the charge +2, +1, 0, −1 or −2 when bare and +3, +2, +1, 0, −1, −2 or −3 with the passivant. In each charge that the bare defect or the passivated one held, it also relaxed any new form among the lowest two that another learned potential found from those forms and 32 or more distortions. For the bare and the passivated defect that search had two rounds, whose starts and forms are counted together, repeats included. The second had more and other distortions, and handed up to twice as many forms to r²SCAN. In the end each charge's Gaussian was moved across the layers from the defect's centre, by its fitted dipole over that charge and by 4 Å at most. The dipole was fitted again there, and that correction is the one used unless it gave a lower energy. The forms were then ranked again. HSE06 relaxed the lowest of them, and further starts. Each charge's lowest state was then solved again with a free spin and a search for lower electronic states. A charge counts only if it stays at the defect, and its periodic images are removed by this study's own solution of Komsa and Pasquarello's model for layered dielectrics. The single points are only of the charges that HSE06 holds. So small a cell can't show a shallow level. A layer's band edges are calculated apart, in the same functional on a k-mesh, and lined up by the potential at its inner atoms. They are the bulk material's, and lack a thin layer's confinement, though a monolayer's are those of the lone sheet. A crystal's have r²SCAN's shift from spin–orbit coupling, which nothing else has, and a glass's lie in the tails of its bands. No energy has vibrations or temperature.", "known_errors": "Against 10 measured activation energies of H₂'s reaction with dangling bonds and of the H's loss, with zero-point terms, HSE06 was 0.35 eV off on average (16% of their size). That missed our marks, but beat predicting no change between like cases. The others' mean misses were: HISS 0.36 eV (17%), r²SCAN 0.39 eV (18%). At the Si and Ge of a channel, its barriers counted from H₂ in the gas were on average 0.33 eV too low (21%), and its energies to free an H atom 0.48 eV too high (18%). Some of the measured barriers count from H₂ dissolved in the oxide, which could move that first error by 0.1 eV (6%) either way. Those are all in Si, SiGe, SiC or SiO₂, and no other material's, passivant's or step's energy was checked. r²SCAN's anharmonic X–H stretches were on average 2.6% from 12 measured ones, some of them on free surfaces. That failed our check, as it did no better between like cases than predicting no change. Against 10 measured levels of dangling bonds at Si and SiC under SiO₂, HSE06 was 0.58 eV off on average (28% of the gap). That failed our check, as it did no better between like cases than predicting no change. On Si its +1/0 levels were on average 0.31 eV too low (28%), and its 0/−1 levels 0.13 eV too high (12%). On SiC those of a C adatom over a second-layer C, which may not be the measured centre, were 2.01 eV too high (62%). Against 46 measured levels of main-group defects in bulk crystals, placed in the middle of such stacks' channels, HSE06 gave a value for 43, and was 0.13 eV off on average (7% of the gap). That missed our marks, but beat predicting no change between like cases. Against 24 measured levels of transition metals placed likewise, HSE06 was 0.18 eV off on average (13% of the gap). That passed our check. Against 9 measured levels in insulators, which are less surely assigned, HSE06 gave a value for 7, and was 0.54 eV off on average (8% of the insulator's calculated gap), mostly too low. That missed our marks, but beat predicting no change between like cases. Against 36 measured valence offsets at insulators, HSE06 was 0.73 eV off on average (36% of their size), mostly too low. That missed our marks, but beat predicting no change between like cases. HSE06's isotropic hyperfine couplings were a median of 22% from 9 measured ones. That missed our marks, but beat predicting no change between like cases. This stack's HSE06 barrier for holes from GaAs into amorphous Al₂O₃, as a mean over its interfaces, is 0.04 eV (1%) under the median of 3 laboratories' measurements, which span 0.7 eV. This stack's HSE06 barrier for electrons from the valence edge of GaAs into amorphous Al₂O₃, as a mean over its interfaces, is 0.83 eV (24%) under the median of 2 laboratories' measurements. A 4×4 k-mesh moved r²SCAN's formation energies of seven defects by up to 0.03 eV (about 1%) in a stack on Si that is 12 Å wide, and a Si vacancy's by 0.18 eV (about 5%) in one of 11 Å. The search for forms had one round unless the method says two, and it can miss a lower one, above all in a glass. After one round, a harder search put some charge over 0.1 eV lower in r²SCAN in 18 of 70 random defects, by 0.55 eV on average (19% of those formation energies) and up to 1.3. After two, a third round did so in 8 of 50 others, by 0.47 eV on average (23% of those formation energies) and up to 1.0. A state with fewer than two unpaired electrons had our DFT code's light search for lower electronic states, and its standard one lowered none of 180 such states. In 139 defects, VASP's r²SCAN levels on the same structures differed by 0.02 eV on average (0.8% of the first layer's HSE06 gap). In 73 cases drawn at random, a wider search from another seed found a passivated form over 0.1 eV lower in r²SCAN for 21, by up to 3.44 eV (74% of its binding energy). In 69 cases, VASP's r²SCAN binding energy on the same structures differed by 0.03 eV on average (0.5%).", "notes": ["The lone interstitial: In HSE06's charge +1 it brings the new bonds Al142–O227, O171–Al185, Al180–O221 and O214–H258.", "At a level outside the gap of GaAs, one of the two charges would in time give its carrier to those bands. It stays at the defect here, since this thin cell's gap is wider or its own atoms hold it.", "Bare: In HSE06 these atoms have left their sites in the clean stack, by up to 1.9 Å: in charge +2, Ga100, Al175 and Al201. The energies and levels of such a charge include that rearrangement.", "Bare: In charge 0 the atoms ended in different forms in HSE06 and r²SCAN, so part of their difference is one of structure.", "Bare: In HSE06's charge +2, +1 and 0 the stack has rebonded well beyond the defect, and an atom over 5 Å away has moved by over 1 Å. Its energy and levels include that rearrangement.", "Bare: No vacancy was annealed. An ionic glass can close up around an ionised one, so charge +2 may reach lower forms, which would raise its levels. In two bulk cells of amorphous IGZO, anneals gained 0.5 to 0.9 eV, though much of that may have been the glass's own ageing.", "Bare: The defect may have further levels in its own layer's wider gap, since a charge whose orbital lies in the bands of GaAs can't be kept on it here.", "Bare: A level within about 1 eV of an edge of amorphous Al₂O₃ may be that of a carrier which the glass traps by itself, beside the defect.", "With the passivant: In HSE06 these atoms have left their sites in the clean stack, by up to 2.8 Å: in charge +3, H258, Ga100 and Al175. The energies and levels of such a charge include that rearrangement.", "With the passivant: In HSE06's charge +3 the stack has rebonded well beyond the defect, and an atom over 5 Å away has moved by over 1 Å. Its energy and levels include that rearrangement.", "With the passivant: The defect may have further levels in its own layer's wider gap, since a charge whose orbital lies in the bands of GaAs can't be kept on it here.", "With the passivant: In charge +3 it lies 1.2 Å into the GaAs from interface 1, the upper cation-terminated (001) face of GaAs under Al₂O₃."], "conventions": "Edges, levels and orbitals count from each functional's own valence edge of GaAs, where that layer comes nearest to the bare defect, though a lone interstitial inside that layer counts from the edge at its own place. A built-in field makes that edge vary with depth, which moves any energy that changes the charge. A binding energy is what it takes to remove the passivant, and a reaction energy is negative where passivation gives energy off. An energy at an edge or at mid-gap has the Fermi level there in GaAs, and each defect in its lowest held charge. Atoms keep their numbers in the clean stack, added ones follow those, and z runs across the layers. Each near atom is at its periodic image nearest the defect, so a bond may cross the cell's edge. An IAO charge is an atom's charge in our DFT code's intrinsic atomic orbitals.", "band_edges_eV": {"HSE06": {"GaAs": {"valence": 0.0, "conduction": 1.25}, "amorphous Al₂O₃": {"valence": -2.76, "conduction": 2.67}}, "HISS": {"GaAs": {"valence": 0.0, "conduction": 1.62}, "amorphous Al₂O₃": {"valence": -3.27, "conduction": 3.24}}, "TASK": {"GaAs": {"valence": 0.0, "conduction": 1.56}, "amorphous Al₂O₃": {"valence": -2.35, "conduction": 3.77}}, "r²SCAN": {"GaAs": {"valence": 0.0, "conduction": 0.85}, "amorphous Al₂O₃": {"valence": -2.14, "conduction": 2.23}}, "G₀W₀ from HSE06, in the bulk crystal, on HSE06's scale, with no like correction to the defect's levels": {"known_error": "G₀W₀'s edges aren't shown to be better than the hybrids'. It has no vertex terms or vibrations, its gap of Si is 1.41 eV, or 26% over the 1.12 measured at room temperature, and a start from r²SCAN made seven crystals' gaps 6 to 15% narrower.", "GaAs": {"valence": -0.58, "conduction": 0.91}}}, "binding_energy_eV": {"against a free H atom": {"with both in charge +1": {"HSE06": 2.24, "HISS": 2.06, "r²SCAN": 2.39}, "with both in charge 0": {"r²SCAN": 1.89}, "with both in charge −1": {"HSE06": 2.96, "HISS": 3.23, "r²SCAN": 2.99}, "at the valence edge": {"HSE06": 2.52, "HISS": 2.79, "r²SCAN": 2.38}, "at the conduction edge": {"HSE06": 2.08, "HISS": 2.31}}, "against interstitial H, as found at one place 5.5 Å into the amorphous Al₂O₃": {"at the valence edge, where HSE06 gives that the charge +1": {"HSE06": 0.08, "r²SCAN": 0.21}, "at mid-gap, where HSE06 gives that the charge +1": {"HSE06": 0.08, "r²SCAN": 0.21}, "at the conduction edge, where HSE06 gives that the charge +1": {"r²SCAN": 0.58}}}, "reaction_energy_at_mid-gap_eV": {"exchanging atoms with H₂ molecules": {"r²SCAN": 0.38}}, "effect on the gap of GaAs": {"bare, it has a deep level in the gap; with the passivant, it has a deep level in the gap": ["HSE06", "HISS", "TASK"], "bare, it has the charge +2 across the gap, as a fixed charge or an ionised donor; with the passivant, it has a deep level in the gap": ["r²SCAN"]}, "lowest_held_charges_as_the_Fermi_level_rises_through_that_gap": {"bare": {"HSE06": ["+2", "0"], "HISS": ["+2", "0"], "r²SCAN": ["+2"]}, "passivated": {"HSE06": ["+3", "+1", "−1"], "HISS": ["+3", "+1", "−1"], "TASK": ["+3", "+1", "−1"], "r²SCAN": ["+3", "+1"]}}, "charge_transition_levels_eV": {"bare": {"+2/0": {"r²SCAN": 1.05}, "0/−1, which are never the lowest together in HSE06": {"r²SCAN": 1.66}, "0/−2": {"HSE06": 1.8, "HISS": 2.12, "TASK": 1.71, "r²SCAN": 1.44}, "−1/−2, which are never the lowest together in HSE06": {"HSE06": 1.47, "HISS": 1.69, "TASK": 1.54, "r²SCAN": 1.21}}, "passivated": {"+1/0, which are never the lowest together in HSE06": {"HSE06": 1.53, "HISS": 1.65, "r²SCAN": 1.26}, "+1/−1": {"HSE06": 1.15, "HISS": 1.27, "TASK": 1.05, "r²SCAN": 0.91}, "0/−1, which are never the lowest together in HSE06": {"HSE06": 0.77, "TASK": 0.64, "r²SCAN": 0.56}}}, "agreement_of_the_functionals": {"spread_of_the_binding_energy_at_mid-gap": "0.08 eV, or 4% of HSE06's binding energy", "all_give_the_reaction_with_the_elements_one_sign": true}, "bare_at_mid-gap_in_HSE06": [{"charge": "+2", "net_spin_moment_mu_B": 0, "atoms": [{"atom": "Al172", "bonds_angstrom": {"O109": 1.733, "O206": 1.77, "O116": 1.808, "O234": 1.813}, "bond_angles_degrees": [94.8, 97.4, 109.2, 110.2, 119.2, 121.6], "iao_charge": 1.36, "iao_charge_in_the_clean_stack": 1.33}, {"atom": "Ga99", "bonds_angstrom": {"O111": 1.879, "O114": 1.961, "As89": 2.454, "As96": 2.579}, "bond_angles_degrees": [78.7, 98.1, 105.8, 110.4, 128.9, 139.7], "iao_charge": 0.69, "iao_charge_in_the_clean_stack": 0.68}, {"atom": "Ga100", "bonds_angstrom": {"O112": 1.888, "O113": 1.927, "O222": 1.959, "As91": 2.422}, "bond_angles_degrees": [81.1, 81.3, 92.2, 103.1, 130.3, 147.4], "iao_charge_in_the_clean_stack": 0.82}, {"atom": "As92", "bonds_angstrom": {"Ga103": 2.381, "Ga87": 2.424, "Ga84": 2.433}, "bond_angles_degrees": [97.5, 100.9, 106.0], "iao_charge": -0.19, "iao_charge_in_the_clean_stack": -0.12}, {"atom": "O112", "bonds_angstrom": {"Al201": 1.801, "Ga100": 1.888, "Al175": 1.935}, "bond_angles_degrees": [92.0, 92.9, 94.5], "iao_charge": -0.87, "iao_charge_in_the_clean_stack": -0.86}, {"atom": "Al137", "bonds_angstrom": {"O211": 1.746, "O106": 1.784, "O251": 1.798, "O179": 1.799}, "bond_angles_degrees": [93.9, 98.2, 105.9, 109.1, 115.1, 128.5], "iao_charge_in_the_clean_stack": 1.29}, {"atom": "O113", "bonds_angstrom": {"Al175": 1.751, "Ga101": 1.85, "Ga100": 1.927}, "bond_angles_degrees": [97.7, 125.4, 131.0], "iao_charge": -0.8, "iao_charge_in_the_clean_stack": -0.85}, {"atom": "Al201", "bonds_angstrom": {"O222": 1.786, "O112": 1.801, "O227": 1.802, "O234": 1.879, "O237": 1.99}, "iao_charge": 1.33, "iao_charge_in_the_clean_stack": 1.27}], "distances_across_the_defect_angstrom": {"Al172–Ga100": 4.2, "Al172–Ga99": 5.22, "Ga99–Ga100": 6.2}, "new_bonds_angstrom": {"Ga99–O114": 1.96, "Ga100–O113": 1.93, "O112–Al175": 1.94, "O140–Al203": 2.14, "Al159–O164": 2.01, "Al159–O256": 1.85, "O168–Al170": 1.87, "O168–Al215": 1.94, "O171–Al185": 2.03, "Al172–O206": 1.77, "Al175–O251": 1.84, "O189–Al226": 1.83, "Al200–O233": 2.21, "Al201–O234": 1.88}, "broken_bonds_angstrom": {"As92–Ga100": 3.12, "O112–Al137": 2.84, "O113–Al201": 3.43, "O114–Al200": 3.72, "Al141–O214": 2.63, "Al159–O234": 3.68, "O160–Al217": 2.84, "O168–Al192": 3.2, "Al175–O233": 3.23, "Al180–O208": 2.59, "Al181–O211": 2.55, "O189–Al240": 3.37, "Al201–O251": 3.41, "O206–Al215": 3.01}, "largest_move_of_a_host_atom_angstrom": {"within 5 Å": 1.56, "beyond": 1.92}, "included_correction_for_periodic_images_eV": 0.26}], "passivated_in_HSE06": [{"charge": "+3", "net_spin_moment_mu_B": 0, "atoms": [{"atom": "H258", "bonds_angstrom": {"As92": 1.5}, "iao_charge": 0.01}, {"atom": "As92", "bonds_angstrom": {"H258": 1.5, "Ga103": 2.397, "Ga84": 2.448, "Ga87": 2.463}, "bond_angles_degrees": [101.7, 104.9, 106.0, 110.1, 112.9, 119.9], "iao_charge": 0.03, "iao_charge_in_the_clean_stack": -0.12}, {"atom": "Ga100", "bonds_angstrom": {"O222": 1.885, "O112": 1.893, "O113": 1.899, "As91": 2.41}, "bond_angles_degrees": [81.9, 83.1, 96.6, 109.0, 134.3, 137.0], "iao_charge": 0.86, "iao_charge_in_the_clean_stack": 0.82}, {"atom": "O112", "bonds_angstrom": {"Al201": 1.813, "Ga100": 1.893, "Al175": 1.945}, "bond_angles_degrees": [91.7, 91.8, 93.0], "iao_charge": -0.87, "iao_charge_in_the_clean_stack": -0.86}, {"atom": "Al137", "bonds_angstrom": {"O211": 1.745, "O251": 1.79, "O179": 1.791, "O106": 1.797}, "bond_angles_degrees": [93.5, 99.5, 106.3, 109.0, 117.4, 125.3], "iao_charge_in_the_clean_stack": 1.29}, {"atom": "O113", "bonds_angstrom": {"Al175": 1.76, "Ga101": 1.85, "Ga100": 1.899}, "bond_angles_degrees": [97.5, 124.1, 128.8], "iao_charge": -0.8, "iao_charge_in_the_clean_stack": -0.85}, {"atom": "Al201", "bonds_angstrom": {"O227": 1.79, "O222": 1.791, "O112": 1.813, "O234": 1.883, "O237": 1.994}, "iao_charge": 1.34, "iao_charge_in_the_clean_stack": 1.27}, {"atom": "O114", "bonds_angstrom": {"Al167": 1.793, "Ga102": 1.854, "Ga99": 1.953}, "bond_angles_degrees": [100.7, 126.3, 127.9], "iao_charge": -0.8, "iao_charge_in_the_clean_stack": -0.86}], "new_bonds_angstrom": {"As92–H258": 1.5, "Ga99–O114": 1.95, "Ga100–O113": 1.9, "O112–Al175": 1.94, "O140–Al203": 2.15, "Al159–O164": 2.0, "Al159–O256": 1.85, "O168–Al170": 1.87, "O168–Al215": 1.89, "O171–Al185": 2.01, "Al172–O206": 1.77, "Al175–O251": 1.83, "Al200–O233": 2.18, "Al201–O234": 1.88}, "broken_bonds_angstrom": {"As92–Ga100": 3.87, "O112–Al137": 2.94, "O113–Al201": 3.44, "O114–Al200": 3.73, "Al141–O214": 2.62, "Al159–O234": 3.7, "O160–Al217": 2.85, "O168–Al192": 3.2, "Al175–O233": 3.22, "Al180–O208": 2.6, "Al181–O211": 2.51, "O189–Al240": 3.37, "Al201–O251": 3.42, "O206–Al215": 2.98}, "largest_move_of_a_host_atom_angstrom": {"within 5 Å": 1.88, "beyond": 1.4}, "included_correction_for_periodic_images_eV": 0.46, "near_atoms_angstrom": {"O234": [0.26, 1.0, 2.42], "As96": [-2.0, -0.79, -1.71], "Al172": [-1.14, 1.91, 1.73], "O116": [-2.47, 0.74, 1.32], "Ga99": [-1.07, -2.83, -0.45], "H258": [2.84, 0.11, -1.27], "O135": [1.19, -1.52, 2.65], "As91": [1.01, 2.4, -2.1], "Ga83": [-0.56, 0.71, -3.26], "Al201": [2.06, 1.54, 2.3], "O109": [-0.91, 3.29, 0.7], "Ga100": [2.49, 2.44, -0.2], "Al240": [0.14, -0.41, 3.49], "O111": [-0.44, -3.32, 1.24], "O222": [1.52, 2.95, 1.33], "O112": [3.26, 0.98], "Ga104": [-3.65, 0.47, -0.41], "Al192": [1.01, -3.25, 2.29], "Ga97": [-0.42, 3.99, -0.98], "As92": [3.71, -0.61, -2.26], "O227": [2.78, 0.38, 3.46], "Ga84": [2.16, -2.03, -3.52], "O114": [-2.53, -3.98, 0.17], "O179": [-4.3, -1.22, 2.47], "Al167": [-1.93, -4.41, 1.81], "O106": [-5.25, -0.43, 0.16], "O211": [4.37, -1.65, 2.5], "O113": [4.08, 3.39, 0.22], "O237": [3.41, 2.73, 3.15], "Al175": [4.51, 2.49, 1.67], "Ga103": [5.15, -1.87, -0.82], "Al137": [5.51, -0.49, 1.87], "O251": [5.45, 2.52], "Ga102": [-3.73, -4.95, -0.85], "Ga87": [5.15, 0.98, -3.45], "Ga101": [5.31, 4.16, -0.92]}}, {"charge": "+1", "net_spin_moment_mu_B": 0, "atoms": [{"atom": "H258", "bonds_angstrom": {"Al172": 1.689, "Ga100": 1.896}, "bond_angles_degrees": [123.3], "iao_charge": -0.2}, {"atom": "O114", "bonds_angstrom": {"Al167": 1.819, "Ga102": 1.878, "Ga99": 1.959}, "bond_angles_degrees": [96.0, 124.3, 137.3], "iao_charge": -0.81, "iao_charge_in_the_clean_stack": -0.86}, {"atom": "Al200", "bonds_angstrom": {"O152": 1.764, "O105": 1.778, "O155": 1.788, "O242": 1.802}, "bond_angles_degrees": [97.1, 103.9, 110.3, 112.5, 114.0, 118.0], "iao_charge": 1.34, "iao_charge_in_the_clean_stack": 1.32}], "new_bonds_angstrom": {"Ga99–O114": 1.96, "Ga100–H258": 1.9, "Al172–H258": 1.69}, "broken_bonds_angstrom": {"O114–Al200": 3.17}, "largest_move_of_a_host_atom_angstrom": {"within 5 Å": 1.05, "beyond": 0.27}, "included_correction_for_periodic_images_eV": 0.06}, {"charge": "0", "net_spin_moment_mu_B": 1, "atoms": [{"atom": "H258", "bonds_angstrom": {"Al172": 1.591}, "iao_charge": -0.21}, {"atom": "Ga100", "bonds_angstrom": {"O112": 1.921, "As92": 2.503, "As91": 2.683}, "bond_angles_degrees": [94.2, 94.4, 129.6], "iao_charge": 0.44, "iao_charge_in_the_clean_stack": 0.82}, {"atom": "O222", "bonds_angstrom": {"Al201": 1.725, "Al215": 1.733}, "bond_angles_degrees": [137.9], "iao_charge": -0.93, "iao_charge_in_the_clean_stack": -0.87}, {"atom": "O114", "bonds_angstrom": {"Al167": 1.818, "Ga102": 1.878, "Ga99": 1.978}, "bond_angles_degrees": [96.1, 125.0, 136.4], "iao_charge": -0.81, "iao_charge_in_the_clean_stack": -0.86}, {"atom": "Al200", "bonds_angstrom": {"O152": 1.768, "O105": 1.779, "O155": 1.79, "O242": 1.81}, "bond_angles_degrees": [97.2, 103.9, 111.1, 112.1, 113.4, 118.0], "iao_charge": 1.34, "iao_charge_in_the_clean_stack": 1.32}], "new_bonds_angstrom": {"Ga99–O114": 1.98, "Al172–H258": 1.59}, "broken_bonds_angstrom": {"Ga100–O222": 2.75, "O114–Al200": 3.19}, "largest_move_of_a_host_atom_angstrom": {"within 5 Å": 1.04}, "hirshfeld_spins": {"Ga100": 0.38, "As92": 0.12, "As91": 0.06}, "hyperfine_couplings_MHz": [{"atom": "Ga100", "isotope": "Ga-69", "isotropic": 4582.6, "principal_values": [4530.8, 4542.7, 4674.3]}, {"atom": "As92", "isotope": "As-75", "isotropic": 373.0, "principal_values": [334.7, 340.4, 443.7]}, {"atom": "As91", "isotope": "As-75", "isotropic": 307.3, "principal_values": [294.9, 298.2, 328.9]}, {"atom": "Al172", "isotope": "Al-27", "isotropic": 111.2, "principal_values": [105.8, 106.0, 121.7]}], "localised_orbitals": [{"spin": "up", "filling": 1.0, "share_on_the_near_atoms": 0.57, "largest_shares": {"Ga100": 0.31, "As92": 0.12, "H258": 0.09, "As91": 0.07}}], "included_correction_for_periodic_images_eV": 0.0}, {"charge": "−1", "net_spin_moment_mu_B": 0, "atoms": [{"atom": "H258", "bonds_angstrom": {"Al172": 1.699, "Ga100": 1.814}, "bond_angles_degrees": [118.6], "iao_charge": -0.18}, {"atom": "Ga100", "bonds_angstrom": {"H258": 1.814, "O112": 1.836, "As92": 2.387, "As91": 2.546}, "bond_angles_degrees": [86.5, 100.6, 103.9, 104.2, 125.5, 140.1], "iao_charge": 0.57, "iao_charge_in_the_clean_stack": 0.82}, {"atom": "O222", "bonds_angstrom": {"Al172": 1.783, "Al201": 1.821, "Al215": 1.824}, "bond_angles_degrees": [91.9, 132.5, 135.5], "iao_charge": -0.91, "iao_charge_in_the_clean_stack": -0.87}, {"atom": "Ga102", "bonds_angstrom": {"O114": 1.833, "As93": 2.407, "Ga99": 2.417, "As94": 2.493}, "bond_angles_degrees": [95.4, 106.9, 109.7, 114.0, 114.7, 114.9], "iao_charge": 0.26, "iao_charge_in_the_clean_stack": 0.65}, {"atom": "O105", "bonds_angstrom": {"Al200": 1.815, "Al175": 1.902, "Ga101": 1.909}, "bond_angles_degrees": [88.6, 91.3, 149.6], "iao_charge": -0.87, "iao_charge_in_the_clean_stack": -0.81}, {"atom": "O116", "bonds_angstrom": {"Al246": 1.733, "Ga104": 1.804}, "bond_angles_degrees": [125.4], "iao_charge": -0.87, "iao_charge_in_the_clean_stack": -0.84}, {"atom": "Al172", "bonds_angstrom": {"H258": 1.699, "O234": 1.76, "O109": 1.767, "O222": 1.783}, "bond_angles_degrees": [88.3, 102.8, 103.5, 106.6, 118.9, 127.4], "iao_charge": 1.25, "iao_charge_in_the_clean_stack": 1.33}, {"atom": "O160", "bonds_angstrom": {"Al226": 1.746, "Al191": 1.821, "Al149": 1.865}, "bond_angles_degrees": [101.7, 111.6, 132.3], "iao_charge_in_the_clean_stack": -0.85}], "new_bonds_angstrom": {"Ga99–Ga102": 2.42, "Ga100–H258": 1.81, "O105–Al175": 1.9, "Al172–O222": 1.78, "Al172–H258": 1.7}, "broken_bonds_angstrom": {"Ga100–O222": 3.03, "Ga102–O105": 3.73, "O116–Al172": 2.99, "O160–Al217": 2.68}, "largest_move_of_a_host_atom_angstrom": {"within 5 Å": 1.1, "beyond": 1.07}, "included_correction_for_periodic_images_eV": 0.07}], "hydrogen's_vibrations_in_r²SCAN": {"charge": "+3", "stretches_with_only_that_bond's_atoms_moving_per_cm": [{"bond": "As92–H258", "length_angstrom": 1.5, "with_H": {"harmonic": 2244, "anharmonic_fundamental": 2167}, "with_D": {"harmonic": 1598, "anharmonic_fundamental": 1558}}], "harmonic_modes_of_its_H_with_all_other_atoms_held_per_cm": [520, 579, 2230], "their_zero_point_energy_eV": {"H": 0.206, "D": 0.146}}, "higher_forms_with_the_passivant": {"charge +3": {"r²SCAN": [{"eV_higher": 0.22, "net_spin_moment_mu_B": 0, "new_bonds_angstrom": {"Ga99–O114": 1.97, "Ga100–O113": 1.92, "O112–H258": 0.97, "O140–Al203": 2.19, "Al159–O164": 2.0, "Al159–O256": 1.85, "O168–Al170": 1.87, "O168–Al215": 1.93, "O171–Al185": 2.01, "Al172–O206": 1.77, "Al175–O251": 1.81, "O189–Al226": 1.83, "Al201–O234": 1.84}, "broken_bonds_angstrom": {"As92–Ga100": 3.34, "O112–Al137": 3.23, "O113–Al201": 3.38, "O114–Al200": 3.6, "Al141–O214": 2.48, "Al146–O196": 2.33, "Al159–O234": 3.62, "O160–Al217": 2.77, "O168–Al192": 3.18, "Al175–O233": 2.94, "Al180–O208": 2.55, "Al181–O211": 2.65, "O189–Al240": 3.35, "Al201–O251": 3.49, "O206–Al215": 3.0}}, {"eV_higher": 0.34, "net_spin_moment_mu_B": 0, "new_bonds_angstrom": {"Ga99–O114": 1.94, "Ga100–O113": 2.0, "O112–Al175": 1.99, "O116–H258": 0.97, "O140–Al203": 2.14, "Al159–O164": 2.02, "Al159–O256": 1.87, "O168–Al170": 1.87, "O168–Al215": 1.86, "O171–Al185": 2.01, "Al172–O206": 1.78, "Al172–O222": 1.88, "Al175–O251": 1.84, "Al200–O233": 2.08, "Al201–O234": 1.83}, "broken_bonds_angstrom": {"Ga100–O222": 3.19, "Ga104–O116": 3.21, "O112–Al137": 2.99, "O113–Al201": 3.54, "O114–Al200": 3.71, "Al141–O214": 2.61, "Al159–O234": 3.58, "O160–Al217": 2.87, "O168–Al192": 3.14, "Al175–O233": 3.26, "Al180–O208": 2.56, "Al181–O211": 2.46, "O189–Al240": 3.19, "Al201–O251": 3.46, "O206–Al215": 2.95}}, {"eV_higher": 1.04, "net_spin_moment_mu_B": 0, "new_bonds_angstrom": {"Ga99–O114": 1.96, "Ga100–O113": 2.0, "O112–Al175": 2.04, "Al159–O164": 2.0, "Al159–O256": 1.85, "O168–Al170": 1.87, "O168–Al215": 1.9, "O171–Al185": 1.99, "Al172–O206": 1.8, "Al172–O222": 1.85, "Al175–O251": 1.83, "O189–Al226": 1.84, "Al200–O233": 2.12, "Al201–O234": 1.94, "O234–H258": 0.98}, "broken_bonds_angstrom": {"Ga100–O222": 3.19, "Ga104–O116": 3.3, "O112–Al137": 3.03, "O113–Al201": 3.5, "O114–Al200": 3.73, "Al159–O234": 3.3, "O160–Al217": 2.8, "O168–Al192": 3.18, "Al175–O233": 3.34, "O189–Al240": 3.08, "Al201–O251": 3.43, "O206–Al215": 2.83, "O237–Al247": 2.53}}]}, "charge +1": {"HSE06": [{"eV_higher": 0.04, "net_spin_moment_mu_B": 0, "new_bonds_angstrom": {"Ga99–O114": 1.97, "Ga100–H258": 1.8, "Al172–O222": 1.79, "Al172–H258": 1.69}, "broken_bonds_angstrom": {"Ga100–O222": 3.02, "O114–Al200": 3.18, "O116–Al172": 3.09}}], "r²SCAN": [{"eV_higher": 0.06, "net_spin_moment_mu_B": 0, "new_bonds_angstrom": {"Ga99–O114": 1.97, "Ga100–H258": 1.78, "Al172–O222": 1.79, "Al172–H258": 1.7}, "broken_bonds_angstrom": {"Ga100–O222": 3.02, "O114–Al200": 3.18, "O116–Al172": 3.06}}, {"eV_higher": 0.44, "net_spin_moment_mu_B": 0, "new_bonds_angstrom": {"Ga99–O114": 1.96, "Ga100–Al172": 2.5, "O116–H258": 0.97, "Al172–O222": 1.79}, "broken_bonds_angstrom": {"Ga100–O222": 3.01, "O114–Al200": 3.18, "O116–Al172": 3.34}}, {"eV_higher": 0.69, "net_spin_moment_mu_B": 0, "new_bonds_angstrom": {"Al172–H258": 1.69}}, {"eV_higher": 0.74, "net_spin_moment_mu_B": 0, "new_bonds_angstrom": {"Al172–O222": 1.79, "Al172–H258": 1.7}, "broken_bonds_angstrom": {"Ga100–O222": 3.03, "O116–Al172": 3.08}}, {"eV_higher": 0.79, "net_spin_moment_mu_B": 0, "new_bonds_angstrom": {"Ga99–H258": 1.93, "Al172–H258": 1.72}, "broken_bonds_angstrom": {"Ga100–O222": 2.75}}, {"net_spin_moment_mu_B": 0, "new_bonds_angstrom": {"Ga99–Ga100": 2.59, "O112–Al150": 1.86, "O140–Al203": 2.23, "Al159–O164": 2.05, "Al159–O256": 1.83, "Al172–O206": 1.78, "O211–Al224": 2.24, "O222–H258": 0.97, "O234–Al246": 1.93}, "broken_bonds_angstrom": {"Ga100–O112": 3.12, "Ga100–O222": 3.18, "O110–Al192": 3.0, "Al137–O211": 2.96, "Al141–O196": 2.61, "Al150–O241": 2.4, "Al150–O255": 2.87, "Al159–O234": 3.21, "O206–Al215": 3.24, "O208–Al240": 2.51, "O237–Al247": 2.52, "Al247–O251": 2.88}}, {"eV_higher": 0.93, "net_spin_moment_mu_B": 0, "new_bonds_angstrom": {"Ga99–Ga100": 2.62, "O111–H258": 0.97, "O112–Al150": 1.85, "O140–Al203": 2.21, "Al147–O211": 2.18, "Al159–O164": 2.02, "Al159–O256": 1.83, "Al172–O206": 1.78, "O211–Al224": 2.12, "O234–Al246": 1.94}, "broken_bonds_angstrom": {"Ga100–O112": 2.95, "O110–Al192": 2.97, "O111–Al167": 2.29, "O113–Al201": 2.78, "Al137–O211": 3.03, "Al141–O196": 2.72, "Al150–O255": 2.78, "Al159–O234": 3.3, "O206–Al215": 3.48, "O208–Al240": 2.49, "O237–Al247": 2.72, "Al247–O251": 2.97}}, {"eV_higher": 0.96, "net_spin_moment_mu_B": 0, "new_bonds_angstrom": {"Ga99–Ga100": 2.69, "O112–Al150": 1.88, "O140–Al203": 2.22, "Al147–O211": 2.16, "Al159–O164": 2.01, "Al172–O206": 1.75, "O211–Al224": 2.12, "O234–H258": 0.99}, "broken_bonds_angstrom": {"Ga100–O112": 2.86, "O110–Al192": 3.14, "O113–Al201": 2.59, "Al137–O211": 2.96, "Al141–O196": 2.52, "Al150–O255": 2.78, "Al159–O234": 3.61, "O206–Al215": 3.55, "O237–Al247": 2.61, "Al247–O251": 2.93}}, {"net_spin_moment_mu_B": 0, "new_bonds_angstrom": {"Ga100–Al172": 2.54, "O116–H258": 0.97, "Al172–O222": 1.79}, "broken_bonds_angstrom": {"Ga100–O222": 3.0, "O116–Al172": 3.33}}, {"eV_higher": 1.28, "net_spin_moment_mu_B": 0, "new_bonds_angstrom": {"Ga99–O114": 1.97, "Ga100–Al172": 2.78, "O135–H258": 1.02}, "broken_bonds_angstrom": {"O114–Al200": 3.18}}, {"eV_higher": 1.72, "net_spin_moment_mu_B": 0, "new_bonds_angstrom": {"Ga99–Al172": 2.81, "O135–H258": 0.98}}]}, "charge 0": {"r²SCAN": [{"eV_higher": 0.33, "net_spin_moment_mu_B": 1, "new_bonds_angstrom": {"Ga99–H258": 1.85, "Al172–H258": 1.69}, "broken_bonds_angstrom": {"Ga100–O222": 2.84}}, {"eV_higher": 0.36, "net_spin_moment_mu_B": 1, "new_bonds_angstrom": {"Ga99–H258": 1.73, "Al172–H258": 1.83}, "broken_bonds_angstrom": {"Ga100–O222": 2.95, "O116–Al172": 3.1}}, {"eV_higher": 0.54, "net_spin_moment_mu_B": 1, "new_bonds_angstrom": {"Ga100–H258": 1.79, "Al172–O222": 1.79, "Al172–H258": 1.69}, "broken_bonds_angstrom": {"Ga100–O222": 3.03, "O116–Al172": 3.08}}, {"eV_higher": 1.19, "net_spin_moment_mu_B": 1, "new_bonds_angstrom": {"Ga99–Al172": 2.72, "O135–H258": 0.99}, "broken_bonds_angstrom": {"Ga100–O222": 2.8}}]}, "charge −1": {"r²SCAN": [{"eV_higher": 0.31, "net_spin_moment_mu_B": 0, "new_bonds_angstrom": {"Ga99–Ga100": 2.69, "Ga99–H258": 1.92, "Al172–H258": 1.56}, "broken_bonds_angstrom": {"Ga100–O222": 3.23, "Al201–O251": 2.52}}, {"eV_higher": 0.39, "net_spin_moment_mu_B": 0, "new_bonds_angstrom": {"Ga99–Ga102": 2.42, "Ga100–H258": 1.57, "O105–Al175": 1.88, "O112–Al172": 1.79, "Al137–O227": 2.04, "Al172–O222": 1.78}, "broken_bonds_angstrom": {"Ga100–O222": 4.06, "Ga102–O105": 3.76, "O112–Al137": 3.78, "O116–Al172": 3.45, "O160–Al217": 2.87, "Al201–O251": 2.92}}, {"eV_higher": 0.57, "net_spin_moment_mu_B": 0, "new_bonds_angstrom": {"Ga99–Al172": 2.56, "Ga100–H258": 1.58}, "broken_bonds_angstrom": {"Ga100–O222": 3.06}}, {"eV_higher": 0.68, "net_spin_moment_mu_B": 0, "new_bonds_angstrom": {"Ga99–O114": 2.0, "Al172–H258": 1.56}, "broken_bonds_angstrom": {"As91–Ga100": 3.0, "Ga100–O222": 3.06, "O114–Al200": 3.2, "Al201–O251": 2.53}}, {"eV_higher": 0.9, "net_spin_moment_mu_B": 0, "new_bonds_angstrom": {"Ga99–H258": 1.64, "Ga100–Al172": 2.72, "Al172–H258": 1.8}}, {"net_spin_moment_mu_B": 0, "new_bonds_angstrom": {"Ga99–O116": 2.1, "Ga99–Al172": 2.52, "Ga100–Al172": 2.51, "O109–H258": 0.97, "Al172–O222": 1.86}, "broken_bonds_angstrom": {"As89–Ga99": 3.53, "Ga100–O222": 2.98, "O116–Al172": 3.35}}, {"net_spin_moment_mu_B": 0, "new_bonds_angstrom": {"Ga100–Al172": 2.45, "O116–H258": 0.97, "Al172–O222": 1.79}, "broken_bonds_angstrom": {"Ga100–O222": 3.07, "O116–Al172": 3.41}}, {"eV_higher": 1.66, "net_spin_moment_mu_B": 0, "new_bonds_angstrom": {"Ga99–O116": 2.03, "Ga99–Al172": 2.56, "Ga100–Al172": 2.7, "O135–H258": 1.05, "Al172–O222": 1.87}, "broken_bonds_angstrom": {"As89–Ga99": 3.56, "Ga100–O222": 2.96, "O116–Al172": 3.24}}]}}, "charges_tried_and_not_held_with_the_passivant": {"HSE06": {"+2": "the charge or a change of bonds went elsewhere in the stack"}, "r²SCAN": {"+2": "the charge or a change of bonds went elsewhere in the stack", "−2": "an electron lay in the stack's own empty states, wholly or in part", "−3": "an electron lay in the stack's own empty states, wholly or in part"}}, "run_times": ["r²SCAN relaxation in our DFT code (257 atoms): 99 s on 16 vCPUs (AMD EPYC).", "search of the defect's forms with the learned potential PET-MAD, 6 runs (256 to 258 atoms): 226 to 533 s each on 16 vCPUs (AMD EPYC, Intel Xeon).", "r²SCAN single point with a search for lower states in our DFT code (257 atoms): 109 s on 32 vCPUs (AMD EPYC).", "r²SCAN rough single points on the proposed forms in our DFT code, 21 runs (256 to 258 atoms): 55 to 282 s each on 16 vCPUs (AMD EPYC, Intel Xeon, Intel Xeon 6975P-C, Intel Xeon Platinum 8488C).", "r²SCAN relaxation in our DFT code, 135 runs (256 to 258 atoms): 12 to 52 s each on one H100.", "relaxations with a learned potential, and not DFT, 23 runs (256 to 258 atoms): 4 to 21 s each on one shared H100.", "r²SCAN single point with a search for lower states in our DFT code, 17 runs (256 to 258 atoms): 14 to 25 s each on one H100.", "HSE06 relaxation in our DFT code (257 atoms): 25 s on one H200.", "HSE06 single point with a search for lower states in our DFT code (257 atoms): 46 s on one H200.", "HSE06 relaxation in our DFT code, 19 runs (256 to 258 atoms): 17 to 57 s each on one H100.", "HSE06 single point with a search for lower states in our DFT code, 12 runs (256 to 258 atoms): 48 to 68 s each on one H100.", "HISS single point with a search for lower states in our DFT code, 9 runs (256 to 257 atoms): 62 to 82 s each on one H100.", "HISS single point with a search for lower states in our DFT code (257 atoms): 120 s on one H200.", "TASK single point with a search for lower states in our DFT code, 9 runs (256 to 257 atoms): 14 to 21 s each on one H100.", "TASK single point with a search for lower states in our DFT code (257 atoms): 106 s on 32 vCPUs (AMD EPYC).", "r²SCAN displacements of hydrogen in our DFT code (257 atoms): 896 s on 16 vCPUs (AMD EPYC 9755)."]}